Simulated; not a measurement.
{"fragment": "PF3", "formula": "PF3", "face": "Ru(0001)", "about": "Part of a network of reactions for the thermal atomic layer deposition of Ru on itself. The slab was cut from the crystal at rev-vdW-DF2's lattice (a = 2.711, c = 4.276 Å), and is 6.4 Å thick, with its lowest 50% of atoms held. In rev-vdW-DF2's tests of this slab with Cl, CO and an adatom, a finer k-mesh than the energies' moved an energy of adsorption by up to 0.01 eV (0.5%), a wider cell (where the site was the same) by 0.01 eV (0.6%), and more held layers by 0.07 eV (3.3%), where the percentages are of those energies' mean size.", "method": "Plane-wave PAW DFT. rev-vdW-DF2 made the structures and vibrations, from starts that learned potentials proposed, and r²SCAN+rVV10, optB88-vdW and RPBE are single points on those structures. optB88-vdW is close kin to rev-vdW-DF2, so their agreement shows little, and RPBE has no dispersion, so it binds large fragments too weakly. A star marks what is adsorbed. Each fragment is alone in its cell on a clean face, where a film that grows is crowded and rough. Energies are electronic, with no zero-point energy unless they say so. The slab is Ru64, with its lowest 32 atoms held, in a cell of 1.02 nm² by 22.5 Å, with a dipole correction. Its k-mesh is 2×2 shifted for structures and 3×3 shifted for energies, which are extrapolated from a Gaussian smearing of 0.2 eV. Each energy had a search for lower electronic states. rev-vdW-DF2's also tested for a magnet, and the other methods have spin only where it found one. Free molecules and solids were relaxed in rev-vdW-DF2 too, in cells and meshes of their own, and each method has one cutoff for them and the slab. Atoms count as bonded within 1.22 times the sum of their covalent radii plus 0.1 Å, and hollows of different stacking aren't told apart. Wavenumbers are with the slab held still, so by the reduced mass the stretch of a bond to one of its atoms is too low, by up to about half where that atom is much the lighter.", "search": "The learned potential PET-MAD relaxed 112 starts, which were made by docking it at random sites. It then tried 64 changes to the lowest. Another learned potential relaxed 144 more starts. DFT relaxed 3 of the proposed structures.", "known_errors": ["Against 9 binding energies of H, O and small molecules on Ru, Rh and Ir, derived from measurements, the mean absolute error was 0.33 eV (29% of the mean size) in rev-vdW-DF2, 0.49 (43%) in r²SCAN+rVV10, 0.33 (29%) in optB88-vdW and 0.29 (25%) in RPBE. In rev-vdW-DF2, all of them were too strong. RPBE's error is mostly that of NH₃ and two alkanes, which it binds too weakly or not at all. In rev-vdW-DF2, 7 differences between them of over 0.2 eV (0.61 on average) were 25% off, and 100% had the right sign. So rev-vdW-DF2 missed our pass mark (0.2 eV and 25%, with differences under 50% off and 85% right in sign). Trends between faces are barely tested. No measured case had a halogen, a precursor or a large ligand, or was on Mo or a compound.", "A random 75 early fragments were searched again, about three times as hard and from another seed. In rev-vdW-DF2 that found a state over 0.1 eV lower (3% of a mean formation energy) in 6 of them, by at most 0.8 eV. The larger ones among them had had about 50 to 65 starts on PET-MAD, where later ones have 112."], "first_starts_that_became_something_else_on_PET-MAD": {"PF2* + F*": 35, "PF* + 2 F*": 1}, "adsorption_energy_eV": {"reaction": "PF3(g) → PF3*", "rev-vdW-DF2": -1.81, "r²SCAN+rVV10": -2.24, "optB88-vdW": -1.8, "RPBE": -1.21, "range": "1.03 eV, 58% of their mean size (0.44 eV without RPBE)", "signs": "agree"}, "formation_energy_eV": {"reaction": "3 HF(g) + PH3(g) → PF3* + 3 H2(g)", "rev-vdW-DF2": -3.21, "r²SCAN+rVV10": -3.64, "optB88-vdW": -3.34, "RPBE": -2.22, "range": "1.42 eV, 46% of their mean size (0.43 eV without RPBE)", "signs": "agree"}, "desorption": {"about": "Whole, by detailed balance with an ideal gas, assuming that every collision sticks with no barrier, on 15 sites a nm². It may react sooner. The adsorbate's atoms vibrate harmonically on a rigid slab, with imaginary modes and those under 50 cm⁻¹ raised to that, which understates the entropy of what is loosely bound.", "°C": [200, 300, 400], "rev-vdW-DF2_zero_point_change_on_adsorbing_eV": 0.05, "free_energy_of_adsorption_at_10_Pa_eV": {"rev-vdW-DF2": [-0.54, -0.29, -0.05], "r²SCAN+rVV10": [-0.97, -0.72, -0.48], "optB88-vdW": [-0.53, -0.28, -0.03], "RPBE": [0.06, 0.31, 0.56]}, "log10_rate_constant_per_s": {"rev-vdW-DF2": [-1.8, 1.3, 3.5], "r²SCAN+rVV10": [-6.4, -2.5, 0.3], "optB88-vdW": [-1.7, 1.5, 3.6], "RPBE": [4.6, 6.6, 8.0], "range": [11.0, 9.1, 7.7], "range_without_RPBE": [4.7, 4.0, 3.3]}}, "in_rev-vdW-DF2": {"bonded": "P to 1 Ru", "bonds_to_the_slab_Å": {"P2–Ru(s)": [2.2]}, "own_bonds_Å": {"F1–P2": 1.58, "P2–F3": 1.58, "P2–F4": 1.58}, "bader_charge_e": -0.08, "bader_charges_e": {"F1": -0.8, "P2": 2.33, "F3": -0.8, "F4": -0.8}, "work_function_eV": {"clean": 5.3, "with_it": 5.47}, "d_band_centre_of_the_bonded_atoms_when_clean_eV": -1.46, "largest_move_of_a_slab_atom_Å": 0.11, "wavenumbers_cm-1": "19 34 36 185 186 200 347 347 488 800 801 802", "structure_Å": "F1 0.00 0.00 3.11; P2 -1.37 0.04 2.31; F3 -2.09 -1.12 3.11; F4 -2.02 1.25 3.10; Ru(s) -1.37 0.04 0.11"}, "run_times": ["a search for a fragment's poses with the learned potential PET-MAD (68 atoms): 516 s on 16 vCPUs (AMD EPYC).", "relaxations with a learned potential, and not DFT (68 atoms): 22 s on one shared H100.", "rev-vdW-DF2 relaxation of a slab, 4 runs (64 to 68 atoms): 29 to 211 s each on 16 vCPUs (AMD EPYC).", "rev-vdW-DF2 single point on a slab, with a search for lower electronic states, 3 runs (64 to 68 atoms): 16 to 345 s each on 16 vCPUs (AMD EPYC).", "r²SCAN+rVV10 single point on a slab, with a search for lower electronic states, 2 runs (64 to 68 atoms): 130 to 196 s each on 16 vCPUs (AMD EPYC).", "optB88-vdW single point on a slab, with a search for lower electronic states, 2 runs (64 to 68 atoms): 32 to 52 s each on 16 vCPUs (AMD EPYC).", "RPBE single point on a slab, with a search for lower electronic states, 2 runs (64 to 68 atoms): 24 to 51 s each on 16 vCPUs (AMD EPYC).", "rev-vdW-DF2 force constants of an adsorbate by finite differences in the DFT code (68 atoms): 464 s on 16 vCPUs (AMD EPYC)."]}